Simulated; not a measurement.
{"property": "core-level binding energies and their shifts (XPS)", "surface": "amorphous InGaZnO₄ with 6.9 OH per nm²", "species": "CO2 (carbon dioxide), adsorbed whole. Its C is bonded to 1 O of the surface; 1 of its O is bonded to 1 Ga of the surface. It accepts 1 hydrogen bond. Within the slab 1 Ga–O bond opened.", "structure_from": "r²SCAN+rVV10 in our DFT code relaxed it, after a search with a learned potential. It's the lowest structure found in which the adsorbate stays whole, but the search also met a lower product of a reaction. In that functional it lies at -0.86 eV from the clean slab and the free adsorbate.", "series": ["Core levels after adsorption of oxidants on amorphous InGaZnO₄ with 6.9 OH per nm², changing the oxidant", "Core levels after adsorption of CO2 on hydroxylated amorphous oxides, changing the oxide"], "slab": "The slab was cut from a glass that the learned potential PET-MAD-S 1.6 quenched from the melt, and that r²SCAN+rVV10 relaxed to zero stress. Its lower part is held, and carries three split water molecules. That potential placed the water, and annealed the slab, and r²SCAN+rVV10 then chose among several forms. Here its cell has 57 O, 12 Zn, 12 In, 12 Ga, 14 H and C in all, on 1.16 nm², which makes 0.86 of the added species per nm². This is one patch of 1.2 nm² of one glass, whose sites differ from each other and from other patches'. The clean face is metastable, as a rearranged form of a slab of 105 atoms lies about 0.4 eV lower in r²SCAN+rVV10.", "definition": "A binding energy is the energy that takes one electron out of that atom's core shell, with the other electrons relaxed and the nuclei held, as in the main line of an X-ray photoelectron spectrum (XPS). It counts from the clean face's vacuum level, with the substrate's own lines held where they are on the clean face, as spectra are aligned in practice. A measured spectrum counts from the sample's Fermi level, and so lies several eV lower, so it's the distances between the lines here, the substrate's included, that compare with one. A shift is this line less the other, so that a positive one is a higher binding energy. Its initial-state part is the change in the depth of the shell's Kohn–Sham level without a hole, and its final-state part is the rest, which is negative where the hole is better screened. Satellites, multiplets and vibrations are left out.", "method": "Plane-wave PAW DFT in VASP 6.6.1, in r²SCAN, HSE06 and PBEsol, all on that one structure, with a cutoff of 450 eV, real-space projectors, Gaussian smearing of 0.05 eV, the Γ point, and the Coulomb kernel cut off across the vacuum. The PAW files are O, Zn, In_d, Ga_d, H and C. Each energy is the difference of two self-consistent total energies, with and without the hole (ΔSCF). The hole is spherical and has no spin, and the rest of the core is frozen. The runs have no spin. The electron leaves the slab. Our own classical correction turns the thin slab, with a hole in every cell, into a thick solid with one hole. It treats the hole as a charge in a layered dielectric (after Komsa and Pasquarello, Phys. Rev. Lett. 110, 095505, 2013), whose permittivity is the slab's own answer to a field in r²SCAN. With a hole the bands' fillings are held, with few or no empty bands, so VASP's warnings of too few bands and of their order are expected. The energy is minimised until a step gains under 3 meV, or for at most 16 steps (twice, if those still gain over 30), in PBEsol from the ground state's orbitals, and then in each other functional from the last one's. That aims at the state which grows out of the ground state, though where the hole pulls an empty level down, electrons can drift into it. Charges are Bader's, from critic2, and count the hole's own. They're only a rough guide to a shift, since a hole makes its atom's basin swell, and the border between two atoms of one element moves easily. So a species' gain of Bader electrons overstates what the hole draws from the slab, most of all where its atom is bonded to the surface. A bond here is a distance within about 0.4 Å of the sum of two covalent radii.", "scale": "The calculation gives only differences, so each functional is made to match one measured line of each element, which no shift depends on: O 1s at 539.9 eV in H2O gas (as given by Ozaki et al., 2016); C 1s at 290.84 eV in CH4 gas (as given by Wang and Chong, 2025); Ga 2p3/2 at 1116.4 eV from the Fermi level in gallium (as given by the X-Ray Data Booklet), with HSE06 made to match r²SCAN on GaMe3 gas instead; In 3d5/2 at 443.9 eV from the Fermi level in indium (as given by the X-Ray Data Booklet), with HSE06 made to match r²SCAN on InMe3 gas instead; Zn 2p3/2 at 1021.8 eV from the Fermi level in zinc (as given by the X-Ray Data Booklet), with HSE06 made to match r²SCAN on ZnMe2 gas instead. ", "known_errors": "Our lab check was on OH, water and small molecules on oxides, half of them on TiO₂. r²SCAN missed 14 measured shifts between two lines of one element in one sample by 0.30 eV on average, or 11% of their mean size (HSE06 by 0.31 eV and PBEsol by 0.29 eV), and by 1.1 at most, and had the right sign in 14 of the 14 of 0.2 eV or more. It missed 4 distances between lines of unlike elements by 0.34 eV on average, or 0.16% (HSE06 by 0.26 eV and PBEsol by 0.53 eV), and by 0.5 at most. That met our own marks. It had no case like this one, with such a species on this sort of substrate, so these values' errors may be larger. The scale of Ga, In and Zn is set in a metallic crystal, and carries over to other materials less well. On such scales r²SCAN's binding energies of gases were off from measurements by -0.1 to +0.1 eV for Sn, -1.2 to -0.3 eV for Ti, -1.1 to -0.3 eV for Cr, +0.3 to +0.4 eV for Fe and +0.2 to +0.9 eV for Co (at most 0.3%), and no other element was tested. A distance between such a line and another element's has that error too, and shifts between like compounds should be surer. On the molecules by which we chose the PAW files, r²SCAN's shifts differed on average from those of all-electron PySCF, whose whole core relaxes, by 0.03 eV for O (2%; 8 molecules; 0.05 eV in the final-state part alone), 0.05 eV for C (1%; 10 molecules; 0.03 eV in the final-state part alone), 0.04 eV for Ga (2%; 4 molecules; 0.29 eV in the final-state part alone), 0.04 eV for In (2%; 3 molecules; 0.08 eV in the final-state part alone) and 0.14 eV for Zn (6%; 3 molecules; 0.29 eV in the final-state part alone). In tests on a few insulators and semiconductors, a line moved by 0.03 eV on average and 0.16 at most with the holes twice as far apart, at the same coverage (21 holes, in PBEsol); by 0.03 eV on average and 0.10 at most with a thicker slab (9 holes, in PBEsol); by 0.01 eV on average and 0.08 at most with a finer k-mesh (15 holes, in PBEsol); by 0.03 eV on average and 0.13 at most with a cutoff of 600 eV and exact projectors (9 holes, in r²SCAN). Between our thin slabs of one compound, the distance of the substrate's own lines from each other varies by up to about 0.4 eV (0.7 in SrTiO₃). No shift of a surface species from a free molecule was checked against measurements, and such a one also has the error of the face's vacuum level. The lines are for this coverage, and include the field of the species in the other cells. In three PBEsol tests outside metals, a quarter of the coverage moved a line by 0.14 to 0.37 eV, or 14 to 27% of the species' change to the vacuum level. A line also depends on its structure: bonds 0.02 Å shorter moved one molecule's Hf 4f by 0.22 eV.", "substrate": {"about": "Its own lines are of a hole on one atom near the clean slab's middle, which is only 5 Å under its outermost atoms, moved by their initial-state shifts to the mean of that element's atoms there.", "binding_energy_eV": {"In 3d5/2": {"r²SCAN": 448.97, "HSE06": 449.05, "PBEsol": 448.82}, "Ga 2p3/2": {"r²SCAN": 1121.72, "HSE06": 1121.84, "PBEsol": 1121.49}, "Zn 2p3/2": {"r²SCAN": 1025.85, "HSE06": 1025.97, "PBEsol": 1025.75}, "O 1s": {"r²SCAN": 534.55, "HSE06": 534.54, "PBEsol": 534.64}}, "standard_deviation_of_those_atoms'_levels_in_r²SCAN_eV": {"In": 0.35, "Ga": 0.36, "Zn": 0.21, "O": 0.43}, "electronic_permittivity_in_the_slab's_middle_in_r²SCAN": 4.0, "change_of_the_vacuum_level_from_the_clean_face's_in_r²SCAN_eV": 0.8}, "lines": [{"line": "O 1s", "atom": "O1", "which_is": "O in CO2, bonded to C, and to Ga of the surface", "atoms_like_it_with_itself": 1, "bond_lengths_ang": {"C": [1.3], "surface Ga": [1.88]}, "height_over_the_clean_face's_outermost_heavy_atom_ang": 0.5, "binding_energy_eV": {"r²SCAN": 536.75, "HSE06": 536.77, "PBEsol": 536.74}, "shifts": [{"from": "the substrate's own line", "eV": {"r²SCAN": 2.2, "HSE06": 2.23, "PBEsol": 2.1}, "initial-state_part_in_r²SCAN_eV": 0.72, "final-state_part_in_r²SCAN_eV": 1.48}, {"from": "free CO2's O bonded to C", "eV": {"r²SCAN": -4.69, "HSE06": -4.65, "PBEsol": -4.68}, "initial-state_part_in_r²SCAN_eV": -2.28, "final-state_part_in_r²SCAN_eV": -2.41}], "in_r²SCAN": {"bader_charge_without_and_with_the_hole_e": [-1.23, -0.7], "species'_gain_of_bader_electrons_with_the_hole": 0.36, "correction_for_the_hole's_images_already_included_eV": 2.88}}, {"line": "C 1s", "atom": "C2", "which_is": "C in CO2, bonded to 2 O, and to O of the surface", "atoms_like_it_with_itself": 1, "bond_lengths_ang": {"O": [1.22, 1.3], "surface O": [1.38]}, "height_over_the_clean_face's_outermost_heavy_atom_ang": 0.6, "binding_energy_eV": {"r²SCAN": 294.23, "HSE06": 294.55, "PBEsol": 294.0}, "shifts": [{"from": "free CO2's C bonded to 2 O", "eV": {"r²SCAN": -3.4, "HSE06": -3.37, "PBEsol": -3.38}, "initial-state_part_in_r²SCAN_eV": -0.78, "final-state_part_in_r²SCAN_eV": -2.62}], "in_r²SCAN": {"bader_charge_without_and_with_the_hole_e": [2.26, 0.97], "species'_gain_of_bader_electrons_with_the_hole": 0.79, "correction_for_the_hole's_images_already_included_eV": 2.9}}, {"line": "O 1s", "atom": "O3", "which_is": "O in CO2, bonded to C", "atoms_like_it_with_itself": 1, "bond_lengths_ang": {"C": [1.22]}, "hydrogen_bonds": ["accepted from O, 1.78 Å from the H"], "height_over_the_clean_face's_outermost_heavy_atom_ang": 1.4, "binding_energy_eV": {"r²SCAN": 536.15, "HSE06": 536.17, "PBEsol": 536.18}, "shifts": [{"from": "the substrate's own line", "eV": {"r²SCAN": 1.6, "HSE06": 1.63, "PBEsol": 1.54}, "initial-state_part_in_r²SCAN_eV": -0.06, "final-state_part_in_r²SCAN_eV": 1.66}, {"from": "free CO2's O bonded to C", "eV": {"r²SCAN": -5.29, "HSE06": -5.26, "PBEsol": -5.24}, "initial-state_part_in_r²SCAN_eV": -3.06, "final-state_part_in_r²SCAN_eV": -2.23}], "in_r²SCAN": {"bader_charge_without_and_with_the_hole_e": [-1.21, -0.68], "species'_gain_of_bader_electrons_with_the_hole": 0.33, "correction_for_the_hole's_images_already_included_eV": 2.96}}, {"line": "O 1s", "atom": "O4", "which_is": "surface O bonded to Zn and Ga, and to C of the species", "atoms_like_it_with_itself": 1, "bond_lengths_ang": {"Zn": [1.94], "Ga": [2.04], "species C": [1.38]}, "height_over_the_clean_face's_outermost_heavy_atom_ang": -0.5, "binding_energy_eV": {"r²SCAN": 536.78, "HSE06": 536.82, "PBEsol": 536.81}, "shifts": [{"from": "the substrate's own line", "eV": {"r²SCAN": 2.24, "HSE06": 2.28, "PBEsol": 2.17}, "initial-state_part_in_r²SCAN_eV": 1.13, "final-state_part_in_r²SCAN_eV": 1.11}], "in_r²SCAN": {"bader_charge_without_and_with_the_hole_e": [-1.24, -0.74], "correction_for_the_hole's_images_already_included_eV": 2.8}}, {"line": "Ga 2p3/2", "atom": "Ga5", "which_is": "surface Ga bonded to 3 O, and to O of the species", "atoms_like_it_with_itself": 1, "bond_lengths_ang": {"O": [1.8, 1.85, 1.9], "species O": [1.88]}, "height_over_the_clean_face's_outermost_heavy_atom_ang": -1.3, "binding_energy_eV": {"r²SCAN": 1122.45, "HSE06": 1122.59, "PBEsol": 1122.21}, "shifts": [{"from": "the substrate's own line", "eV": {"r²SCAN": 0.73, "HSE06": 0.75, "PBEsol": 0.72}, "initial-state_part_in_r²SCAN_eV": 0.26, "final-state_part_in_r²SCAN_eV": 0.47}], "in_r²SCAN": {"bader_charge_without_and_with_the_hole_e": [1.91, 2.31], "correction_for_the_hole's_images_already_included_eV": 2.66}}], "agreement_of_the_functionals": {"shifts_whose_sign_they_agree_on": 7, "shifts_whose_sign_they_disagree_on": 0, "their_mean_span": "0.07 eV, or 2% of the shifts' mean size"}, "clean_face's_top_atoms'_binding_energies_in_r²SCAN_eV": ["O bonded to H, Ga and In, 2.7 Å deep: 535.99", "O bonded to H, Ga and In, 0.3 Å deep: 537.20", "Ga bonded to 4 O, 2.0 Å deep: 1121.90", "Ga bonded to 4 O, 2.5 Å deep: 1122.23", "O bonded to H and Ga, 0.0 Å deep: 536.09", "O bonded to H and Ga, 0.4 Å deep: 536.46", "O bonded to H and 2 Zn, 1.8 Å deep: 536.45", "O bonded to H, In and Zn, 0.5 Å deep: 535.83", "Ga bonded to 5 O, 1.8 Å deep: 1122.26"], "structure": {"about": "In Å, with z along the outward normal. The atoms with lines are numbered, and the rest of the species and the slab's nearest atoms follow.", "cell_ang": [[10.829, 0.0, 0.0], [0.318, 10.751, 0.0], [0.0, 0.0, 23.0]], "atoms": ["O1 0.00 0.00 0.00", "C2 1.28 -0.23 0.09", "O3 1.81 -0.90 0.96", "O4 2.05 0.30 -0.92", "Ga5 -0.65 -0.17 -1.75", "H 2.94 -1.89 0.00", "O -2.34 -0.76 -1.85", "O -0.25 1.46 -2.53", "O 0.63 -1.39 -2.43", "Zn 1.53 1.97 -1.77", "Ga 2.55 -1.10 -2.31", "H -2.70 -0.52 -2.71", "O 3.32 -2.11 -0.88", "O 3.54 0.22 -3.21", "H 4.08 0.88 -2.71", "O -1.27 -0.65 -4.76", "Ga -0.04 -3.03 -2.99", "Ga -1.53 2.84 -2.46", "O 1.28 3.57 -0.65", "Ga -1.35 1.18 -4.92", "O -2.51 2.08 -3.83"]}, "run_times": ["the ground state of a slab in VASP, in PBEsol and then r²SCAN and then HSE06, with its answer to a field (108 atoms): 1,323 s on 16 vCPUs (AMD EPYC).", "a core hole of a slab in VASP, in PBEsol and then r²SCAN and then HSE06, 5 runs (108 atoms): 997 to 1,560 s each on 16 vCPUs (AMD EPYC)."]}